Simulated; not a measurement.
{"formula": "K5AuO2Se", "space_group": "P4/mmm", "property": "band gap under pressure", "method": {"name": "r²SCAN+rVV10, from cells of slightly less and more volume with the shape and atoms relaxed, at 0 K", "program": "dft", "known_error": "In our tests of r²SCAN on nine mostly stiff crystals without moments, the gap's dE/d ln V was on average 1.0 eV from the measured one and its dE/dP 7 meV per GPa, though a soft crystal's error per GPa can be many times that."}, "notes": ["The slopes leave out spin–orbit coupling, which can change them.", "The remaining notes are on the crystal's structure and ground state.", "In our tests on compounds of Rh, Ir, Pd, Pt or Au with oxygen or a halogen, the gap in r²SCAN+rVV10 was typically 30 to 50% narrower than HSE06's, which may itself be too wide.", "With spin–orbit coupling a gap in r²SCAN+rVV10 is usually too narrow, so it needn't be nearer the real one than the gap without."], "caution": "Some of these results are doubtful; see the notes after them.", "values": {"gap_slope_with_pressure_meV_per_GPa": -27.0, "gap_slope_with_log_volume_eV": 0.76, "least_direct_gap_slope_with_log_volume_eV": 0.59, "hydrostatic_bulk_modulus_GPa": 28.2}, "structure": {"cell": {"a": 5.237, "c": 9.073}, "sites": [["K", "1a", 0, 0, 0], ["K", "4i", 0, 0.5, 0.2501], ["Au", "1b", 0, 0, 0.5], ["O", "2g", 0, 0, 0.28], ["Se", "1c", 0.5, 0.5, 0]], "relaxed_in": "r²SCAN+rVV10", "starting_structure": "a calculated one from the Open Quantum Materials Database"}, "ground_state": {"method": "r²SCAN+rVV10", "program": "dft", "energy_above_hull_meV_per_atom": 0, "band_gap_eV": 1.49, "band_gap_with_spin_orbit_eV": 1.36, "magnetic_order": "none"}, "notes_on_the_results": {"notes": ["With 2% less and more volume (steps of 0.02 in ln V), and the shape and atoms relaxed, the pressure changes by +0.59 and −0.54 GPa, which is a bulk modulus of 28.2 GPa. Each 1% of volume changes a by 0.39% and c by 0.21%.", "The r²SCAN+rVV10 gap changes by −16 meV when squeezed and by +14 meV when stretched, so dE/d ln V is 0.76 eV and dE/dP is −27.0 meV per GPa.", "The least direct gap changes by −13 meV when squeezed and by +11 meV when stretched, so its dE/d ln V is 0.59 eV and its dE/dP is −21.0 meV per GPa.", "A slope of under 1 eV in the volume is within the method's error, so even its sign is unsure."]}, "run_times": {"this_property": ["r²SCAN+rVV10 relaxation in a fixed cell, 5 runs (9 atoms, 150 k-points): from 4 s (2 steps) to 9 s (4 steps) on 16 vCPUs, summing to 29 s.", "r²SCAN+rVV10 single point with band energies, 3 runs (9 atoms, 36 k-points, bands at 24 k-points): 6 to 7 s each on 4 vCPUs (AMD EPYC), summing to 20 s.", "Together these used 9.1 vCPU-minutes."]}}